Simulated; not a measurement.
{"formula": "C6H8Cl2N2Pt", "space_group": "P2/c", "property": "Bader charges", "method": {"name": "r²SCAN+rVV10, with Bader's analysis of the density", "program": "our DFT code", "known_error": "In our tests on over 100 crystals, our DFT code's and VASP's mean charges of an element differed by 0.01 e in the median, and by about 0.3 e at most, in perchlorates, where our DFT code's match a calculation with all the electrons."}, "notes": ["Sites are numbered by element in the order of the structure's list, and are given only where an element's atoms differ by 0.05 e or more.", "A Bader charge is not an oxidation state: in a salt it's usually smaller, and in an alloy it also counts how the atoms share the space.", "Our own script averages the atoms' charges, and gives any maximum of the density on a bond between two like atoms of a non-metal or metalloid to those atoms.", "The values leave out spin–orbit coupling."], "caution": "The crystal's structure or ground state is in some doubt; see the notes after the results.", "values": {"mean_charges_e": {"N": -1.08, "H": 0.26, "Pt": 0.66, "C": 0.1, "Cl": -0.58}, "charges_of_unlike_sites_e": {"H1": 0.08, "H2": 0.45, "H3": 0.46, "H4": 0.06, "C1": 0.31, "C2": -0.01, "C3": -0.02}, "mean_basin_volumes_Å3": {"N": 11.0, "H": 5.2, "Pt": 19.0, "C": 10.6, "Cl": 30.8}}, "structure": {"cell": {"a": 6.931, "b": 10.391, "c": 6.559, "beta": 115.76}, "sites": [["N", "4g", 0.2156, 0.1395, 0.3195], ["H", "4g", 0.1942, 0.415, 0.8155], ["H", "4g", 0.2841, 0.1328, 0.209], ["H", "4g", 0.3357, 0.1323, 0.4804], ["H", "4g", 0.3948, 0.3768, 0.3852], ["Pt", "2e", 0, 0.9944, 0.25], ["C", "4g", 0.1097, 0.2637, 0.2875], ["C", "4g", 0.1107, 0.4939, 0.2881], ["C", "4g", 0.2222, 0.3787, 0.3263], ["Cl", "4g", 0.2706, 0.1591, 0.8481]], "relaxed_in": "r²SCAN+rVV10", "starting_structure": "a measured one from the Crystallography Open Database"}, "ground_state": {"method": "r²SCAN+rVV10", "program": "our DFT code", "energy_above_hull_meV_per_atom": 213, "magnetic_order": "none"}, "notes_on_the_results": {"notes": ["The basins leave out 2% of the cell, where the density is under 0.001 electrons per bohr³.", "The remaining notes are on the crystal's structure and ground state.", "In our tests on crystals of molecules, so narrow a gap in r²SCAN+rVV10 was typically 25 to 40% narrower than HSE06's."]}, "run_times": {"this_property": ["Our DFT code, r²SCAN+rVV10 single point with Bader charges (38 atoms, 96 k-points): 26 s on 16 vCPUs (Intel Xeon)."]}}